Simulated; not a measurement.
{"formula": "Rb2KZrOF5", "space_group": "I4mm", "property": "band gap", "method": {"name": "HSE06, without phonons or spin–orbit coupling, but for the values that name the coupling", "program": "dft"}, "structure": {"cell": {"a": 6.44, "c": 9.246}, "sites": [["Rb", "4b", 0, 0.5, 0], ["K", "2a", 0, 0, 0.2339], ["Zr", "2a", 0, 0, 0.7499], ["O", "2a", 0, 0, 0.9513], ["F", "2a", 0, 0, 0.5107], ["F", "8c", 0.2245, 0.2245, 0.7212]], "relaxed_in": "r²SCAN", "starting_structure": "a calculated one from the Materials Project"}, "values": {"band_gap_eV": 6.32, "gap_type": "direct", "valence_top_at": "Γ", "conduction_bottom_at": "Γ", "least_direct_gap_eV": 6.32, "band_gap_with_spin_orbit_eV": 6.32}, "ground_state": {"method": "r²SCAN", "program": "dft", "energy_above_hull_meV_per_atom": 32, "band_gap_eV": 5.32, "magnetic_order": "none"}, "notes_on_the_results": {"notes": ["Spin–orbit coupling doesn't change the gap in r²SCAN on this structure, and so is taken not to change HSE06's."], "on_the_method": {"known_error": "In our tests on 19 crystals other than halides to which it gave over 6 eV, HSE06 missed the measured gap, mostly an edge of absorption, by 0.65 eV on average, and was usually too narrow."}}, "run_times": {"this_property": ["HSE06 single point with band energies (10 atoms, 3×3×3 k-mesh, bands at 4 k-points): 6 s on 16 vCPUs (AMD EPYC).", "r²SCAN+SOC single point with band energies (10 atoms, 75 k-points, with a search for the band edges over many further k-points): 11 s on 16 vCPUs (AMD EPYC).", "Together these used 4.5 vCPU-minutes.", "Of these, the runs added for a study of the band edges with spin–orbit coupling (methods run: r²SCAN+SOC) used 2.9 vCPU-minutes.", "A calculation may also rest on runs that weren't added for it."]}}